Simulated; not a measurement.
{"formula": "Sr2Rh3Ga", "space_group": "R-3m", "property": "optical response and colour of a metal", "method": {"name": "r²SCAN", "program": "dft", "known_error": "In our tests on 21 metals, its reflectance near 633 nm missed the measured one by 4 percentage points in the median, but by 19 to 28 in copper, TiN and AuAl₂, and in an earlier test by 38 in VN."}, "notes": ["The spectrum is that of independent particles, without local fields or spin–orbit coupling. The free electrons' damping isn't calculated, but taken as 0.1 eV. The transitions between bands are smeared by 0.1 eV, and their lifetimes, which would smooth peaks and dips, are left out.", "A reflectance is a flat surface's at normal incidence, and the colour is that of its mirror reflection in daylight. They and ε are means over polarisations. The film is free-standing and has that mean ε, and the sunlight is AM1.5G. The sphere is far smaller than the wavelength, and a value for a range is a mean over photon energy.", "The lowest plasmon is taken as the first energy at which ε₁ rises through zero with an ε₂ under 2, or under 5 if that zero is sharp. The strongest peak of energy loss can lie far higher. Over 8 eV ε₁ often grazes zero, so the plasmon can be many eV wide, and another zero could have counted. Its energy hasn't been tested against measurement."], "values": {"unscreened_plasma_energy_of_free_electrons_eV": 3.87, "least_unscreened_plasma_energy_over_polarisations_eV": 3.66, "polarisation_of_plasmon_and_onset": "along c", "lowest_plasmon_eV": 9.88, "interband_onset_eV": null, "reflectance_percent": {"450 nm": 51, "550 nm": 60, "633 nm": 58, "650 nm": 58}, "permittivity_at_633_nm": {"ε1": -2.7, "ε2": 22}, "interband_ε2": {"0.5 eV": 44, "0.75 eV": 45, "1 eV": 37, "1.25 eV": 29, "1.5 eV": 22, "2 eV": 21, "3 eV": 9.3, "5 eV": 6.3}, "plasmonic_quality_−ε1/ε2_at_633_nm": 0.12, "colour_CIELAB": {"L*": 81, "a*": -3, "b*": 7, "C*": 8}, "sunlight_absorbed_by_an_opaque_piece_percent": 41, "daylight_through_a_10_nm_film_percent": 25, "width_of_hyperbolic_range_eV": 0.0, "absorption_of_a_small_sphere_in_water_um2_per_um3": {"400 to 700 nm": 21, "700 to 1350 nm": 5.5}, "mean_interband_ε2_from_800_to_2500_nm": 35}, "structure": {"cell": {"a": 5.669, "c": 12.367}, "sites": [["Sr", "6c", 0, 0, 0.373], ["Rh", "9d", 0.5, 0, 0.5], ["Ga", "3a", 0, 0, 0]], "relaxed_in": "r²SCAN", "starting_structure": "a calculated one from the Alexandria database"}, "ground_state": {"method": "r²SCAN", "program": "dft", "energy_above_hull_meV_per_atom": 3, "magnetic_order": "none"}, "notes_on_the_results": {"notes": ["The free electrons' plasma energy is 3.87 eV (3.7 across c and 4.3 along c). The plasmon is given for light polarised along c, where the crystal conducts best. That polarisation's ε₁ first rises through zero at 1.28 eV, but with an ε₂ of 17 that is too damped to count as a plasmon. The lowest zero that is sharp, or has little loss, is the plasmon at 9.88 eV.", "For light polarised along c, the ε₂ of the transitions between bands is already over 1 at 0.3 eV, the lowest energy that is looked at, so no onset is given. A clear window, in which it stays under 1 just above the plasmon, is looked for only where the plasmon lies under 5 eV.", "At 633 nm, by axis, ε is −4.9 + 18i across c and 1.8 + 30i along c.", "The absorption of a small sphere of it in water has no strong, clear peak between 0.5 and 5 eV, but rises to 81 μm² per μm³ by 5 eV. The sphere's plasmon needs ε₁ near −3.5 and a small ε₂.", "From 6.69 eV to 8 eV, the highest that is looked at, ε₁ is negative for one polarisation and positive for another, and that is the widest of several such stretches. But to count as hyperbolic it has to be larger in size than ε₂ in both, and no such range is 0.05 eV wide. Within that stretch it comes nearest at 7.32 eV, where ε is 1.0 + 3.3i across c and −1.5 + 2.0i along c."]}, "run_times": {"this_property": ["r²SCAN single point with independent-particle optics (6 atoms, 8×8×8 k-mesh, 59 empty bands): 5.5 min on 4 vCPUs (AMD EPYC)."]}}